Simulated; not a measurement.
{"formula": "Ca3InO", "space_group": "P6_3/mmc", "property": "plasma frequency and Fermi velocity", "method": {"name": "r²SCAN", "program": "The DFT code and BoltzTraP2 26.3.1", "known_error": "In our tests on 28 metals, its plasma frequencies missed the measured ones by 13% in the median and were mostly too high, most of all in the magnets Fe and FeSn, at 1.7 and 2.6 times the measured."}, "notes": ["BoltzTraP2 interpolated the bands from 480 irreducible k-points. The sums over the Fermi surface are at 300 K, without spin–orbit coupling. The plasma frequency is Drude's, unscreened. All electrons are taken to have one mean free path λ, which isn't calculated. Correlations that make electrons heavier are left out.", "These are the figures of the magnetic order that is given, and can change much with that order.", "The remaining notes are on the crystal's structure and ground state.", "r²SCAN can give a metal moments that are too large, or that the real one lacks, and can choose the wrong order."], "structure": {"cell": {"a": 6.906, "c": 5.792}, "sites": [["Ca", "6h", 0.8422, 0.6844, 0.25], ["In", "2c", "1/3", "2/3", 0.25], ["O", "2a", 0, 0, 0]], "relaxed_in": "r²SCAN", "starting_structure": "a calculated one from the Alexandria database"}, "values": {"plasma_frequency_eV": 2.45, "rms_fermi_velocity_1e5_m_per_s": 4.04, "resistivity_times_mean_free_path_1e-16_ohm_m2": 35.2, "lowest_plasma_frequency_eV": 1.98, "highest_plasma_frequency_eV": 3.18, "resistivity_times_mean_free_path_along_best_axis_1e-16_ohm_m2": 21.4, "resistivity_times_mean_free_path_along_worst_axis_1e-16_ohm_m2": 51.8, "spin_polarisation_of_current_percent": -60}, "ground_state": {"method": "r²SCAN", "program": "dft", "energy_above_hull_meV_per_atom": 22, "magnetic_order": "ferromagnetic"}, "notes_on_the_results": {"notes": ["The plasma frequency is 1.98 eV in the ab plane and 3.18 along c, with a root mean square of 2.45.", "The resistivity times λ is 51.8 × 10⁻¹⁶ Ω m² in the ab plane and 21.4 along c, with a harmonic mean of 35.2.", "The mean plasma frequency is 1.09 eV for the majority spin and 2.19 eV for the minority spin, which add in squares. In these sums the two spins have 0.12 and 0.22 states per eV and atom, with root-mean-square velocities of 3.01 and 4.52 × 10⁵ m/s. With one relaxation time, the current's spin polarisation is 60%, in favour of the minority spin.", "The remaining notes are on the crystal's structure and ground state.", "The crystal lies 22 meV per atom above another structure of this formula, one from Alexandria in space group Pm-3m."]}, "run_times": {"this_property": ["r²SCAN single point with band energies, 7 runs (10 atoms, 576 k-points, spin-polarised): from 16 s (bands at 40 k-points) to 37 s (bands at 320 k-points) on 16 vCPUs (AMD EPYC), summing to 3.1 min.", "BoltzTraP2, band interpolation and Boltzmann transport, 4 runs (10 atoms): from 3 s (8 bands, 40 irreducible k-points) to 4 s (7 bands, 480 irreducible k-points) on 4 vCPUs (Intel Xeon), summing to 14 s.", "Together these used 51 vCPU-minutes."]}}